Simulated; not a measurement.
{"series": "Ions by the loss of F from IrF₄₋ₙClₙ, in the gas", "what_changes": "the number of F ligands that Cl replaces, n", "about": "These values are gathered from the members' own records, and the series may have further members that aren't given here. A pair of members is compared in the methods that have both. The methods disagree on it if two put it in opposite orders, each by more than any stated margin, and it's otherwise too close to tell if one is within that margin. Signs are counted likewise. A percentage is null where the mean size is within the margin. Agreement between methods doesn't show that they're right.", "quantities": [{"quantity": "the threshold at 0 K of dissociative attachment, with the electron on what is lost, in eV", "methods_and_checks": ["A threshold is the least energy that an electron has to bring for the parts at rest, with no barrier or resonance calculated, and a negative one means that the step gives out energy. Single points in PySCF, in a triple-zeta basis with diffuse functions (quadruple zeta for CCSD(T)), on ωB97X-D3(BJ) structures, with a shared spin–orbit shift and, unless the value is vertical, zero-point energy. A member may never have been made. Each ion has the lowest form that any start reached. Other isomers weren't searched for, and may lie lower. Thresholds of attachment aren't checked against measurements."], "members": [{"member": "e⁻ + IrF4 → IrF3 + F⁻", "ωB97M-V": 0.43, "PBE0-D3(BJ)": 0.64, "r²SCAN-D4": 1.0, "B2GP-PLYP-D3(BJ)": 0.45, "CCSD(T)": 0.46}, {"member": "e⁻ + IrF3Cl → IrF2Cl + F⁻", "ωB97M-V": 0.03, "PBE0-D3(BJ)": 0.26, "r²SCAN-D4": 0.66, "B2GP-PLYP-D3(BJ)": 0.07, "CCSD(T)": 0.06}, {"member": "e⁻ + IrF2Cl2 → IrFCl2 + F⁻", "ωB97M-V": -0.09, "PBE0-D3(BJ)": 0.15, "r²SCAN-D4": 0.52, "B2GP-PLYP-D3(BJ)": -0.04, "CCSD(T)": -0.06}, {"member": "e⁻ + IrFCl3 → IrCl3 + F⁻", "ωB97M-V": -0.29, "PBE0-D3(BJ)": -0.06, "r²SCAN-D4": 0.29, "B2GP-PLYP-D3(BJ)": -0.24, "CCSD(T)": -0.25}], "agreement": {"margin": 0.05, "all methods": {"on_each_member's_sign": {"agree": 1, "disagree": 2, "too_close_to_tell": 1}, "on_each_pair's_order": {"agree": 6, "disagree": 0}}, "PBE0-D3(BJ) against ωB97M-V": {"on_each_member's_sign": {"agree": 2, "disagree": 1, "too_close_to_tell": 1}, "on_each_pair's_order": {"agree": 6, "disagree": 0}, "mean_difference": 0.228, "mean_absolute_difference_as_percent_of_the_mean_size": 108.3, "mean_absolute_difference_in_changes_between_members_as_percent_of_their_mean_size": 3.9}, "r²SCAN-D4 against ωB97M-V": {"on_each_member's_sign": {"agree": 1, "disagree": 2, "too_close_to_tell": 1}, "on_each_pair's_order": {"agree": 6, "disagree": 0}, "mean_difference": 0.598, "mean_absolute_difference_as_percent_of_the_mean_size": 284.5, "mean_absolute_difference_in_changes_between_members_as_percent_of_their_mean_size": 9.2}, "B2GP-PLYP-D3(BJ) against ωB97M-V": {"on_each_member's_sign": {"agree": 2, "disagree": 0, "too_close_to_tell": 2}, "on_each_pair's_order": {"agree": 6, "disagree": 0}, "mean_difference": 0.04, "mean_absolute_difference_as_percent_of_the_mean_size": 19.0, "mean_absolute_difference_in_changes_between_members_as_percent_of_their_mean_size": 4.4}, "CCSD(T) against ωB97M-V": {"on_each_member's_sign": {"agree": 3, "disagree": 0, "too_close_to_tell": 1}, "on_each_pair's_order": {"agree": 6, "disagree": 0}, "mean_difference": 0.0325, "mean_absolute_difference_as_percent_of_the_mean_size": 15.5, "mean_absolute_difference_in_changes_between_members_as_percent_of_their_mean_size": 1.3}}}, {"quantity": "the threshold at 0 K of dissociative ionisation, in eV", "methods_and_checks": ["A threshold is the least energy that an electron has to bring for the parts at rest, with no barrier or resonance calculated, and a negative one means that the step gives out energy. Single points in PySCF, in a triple-zeta basis with diffuse functions (quadruple zeta for CCSD(T)), on ωB97X-D3(BJ) structures, with a shared spin–orbit shift and, unless the value is vertical, zero-point energy. A member may never have been made. Each ion has the lowest form that any start reached. Other isomers weren't searched for, and may lie lower. The check that follows covers only the members that are marked as within it. On 16 measured thresholds of dissociative ionisation (of halomethanes, three hydrides and three carbonyls), ωB97M-V is off by a mean of 0.25 eV (2.1%), which passes the limit of 3% that was set beforehand, as do its trends."], "members": [{"member": "e⁻ + IrF4 → IrF3⁺ + F + 2 e⁻", "note": "The methods disagree on the spin of IrF3⁺: the quartet is lower in PBE0-D3(BJ) and r²SCAN-D4, by up to 0.18 eV. The relaxed IrF3⁺ is taken as the doublet in every method. The spin–orbit shift, which is only rough for a transition metal's ions, is 0.40 eV for this value.", "ωB97M-V": 14.6, "PBE0-D3(BJ)": 14.6, "r²SCAN-D4": 14.92, "B2GP-PLYP-D3(BJ)": 14.54, "CCSD(T)": 14.63}, {"member": "e⁻ + IrF3Cl → IrF2Cl⁺ + F + 2 e⁻", "note": "The doublet of IrF2Cl⁺ lies too close to its quartet to be sure of its spin.", "ωB97M-V": 13.87, "PBE0-D3(BJ)": 13.79, "r²SCAN-D4": 14.01, "B2GP-PLYP-D3(BJ)": 13.74, "CCSD(T)": 13.86}, {"member": "e⁻ + IrF2Cl2 → IrFCl2⁺ + F + 2 e⁻", "note": "The methods disagree on the spin of IrFCl2⁺: the quartet is lower in r²SCAN-D4, by up to 0.03 eV. The relaxed IrFCl2⁺ is taken as the doublet in every method.", "ωB97M-V": 13.19, "PBE0-D3(BJ)": 13.13, "r²SCAN-D4": 13.36, "B2GP-PLYP-D3(BJ)": 12.98, "CCSD(T)": 13.11}, {"member": "e⁻ + IrFCl3 → IrCl3⁺ + F + 2 e⁻", "note": "The quartet of IrCl3⁺ lies too close to its doublet to be sure of its spin.", "ωB97M-V": 12.63, "PBE0-D3(BJ)": 12.55, "r²SCAN-D4": 12.77, "B2GP-PLYP-D3(BJ)": 12.38, "CCSD(T)": 12.53}], "agreement": {"margin": 0.05, "all methods": {"on_each_member's_sign": {"agree": 4, "disagree": 0}, "on_each_pair's_order": {"agree": 6, "disagree": 0}}, "PBE0-D3(BJ) against ωB97M-V": {"on_each_member's_sign": {"agree": 4, "disagree": 0}, "on_each_pair's_order": {"agree": 6, "disagree": 0}, "mean_difference": -0.055, "mean_absolute_difference_as_percent_of_the_mean_size": 0.4, "mean_absolute_difference_in_changes_between_members_as_percent_of_their_mean_size": 3.9}, "r²SCAN-D4 against ωB97M-V": {"on_each_member's_sign": {"agree": 4, "disagree": 0}, "on_each_pair's_order": {"agree": 6, "disagree": 0}, "mean_difference": 0.192, "mean_absolute_difference_as_percent_of_the_mean_size": 1.4, "mean_absolute_difference_in_changes_between_members_as_percent_of_their_mean_size": 8.6}, "B2GP-PLYP-D3(BJ) against ωB97M-V": {"on_each_member's_sign": {"agree": 4, "disagree": 0}, "on_each_pair's_order": {"agree": 6, "disagree": 0}, "mean_difference": -0.162, "mean_absolute_difference_as_percent_of_the_mean_size": 1.2, "mean_absolute_difference_in_changes_between_members_as_percent_of_their_mean_size": 9.9}, "CCSD(T) against ωB97M-V": {"on_each_member's_sign": {"agree": 4, "disagree": 0}, "on_each_pair's_order": {"agree": 6, "disagree": 0}, "mean_difference": -0.04, "mean_absolute_difference_as_percent_of_the_mean_size": 0.4, "mean_absolute_difference_in_changes_between_members_as_percent_of_their_mean_size": 7.0}}}, {"quantity": "the threshold at 0 K of dissociative attachment, with the electron on what remains, in eV", "methods_and_checks": ["A threshold is the least energy that an electron has to bring for the parts at rest, with no barrier or resonance calculated, and a negative one means that the step gives out energy. Single points in PySCF, in a triple-zeta basis with diffuse functions (quadruple zeta for CCSD(T)), on ωB97X-D3(BJ) structures, with a shared spin–orbit shift and, unless the value is vertical, zero-point energy. A member may never have been made. Each ion has the lowest form that any start reached. Other isomers weren't searched for, and may lie lower. Thresholds of attachment aren't checked against measurements."], "members": [{"member": "e⁻ + IrF4 → IrF3⁻ + F", "note": "The doublet of IrF3⁻ lies too close to its quartet to be sure of its spin.", "ωB97M-V": 0.82, "PBE0-D3(BJ)": 1.03, "r²SCAN-D4": 1.51, "B2GP-PLYP-D3(BJ)": 0.85, "CCSD(T)": 0.79}, {"member": "e⁻ + IrF3Cl → IrF2Cl⁻ + F", "note": "The methods disagree on the spin of IrF2Cl⁻: the quartet is lower in r²SCAN-D4, by up to 0.10 eV. The relaxed IrF2Cl⁻ is taken as the doublet in every method.", "ωB97M-V": 0.17, "PBE0-D3(BJ)": 0.51, "r²SCAN-D4": 1.12, "B2GP-PLYP-D3(BJ)": 0.32, "CCSD(T)": 0.25}, {"member": "e⁻ + IrF2Cl2 → IrFCl2⁻ + F", "ωB97M-V": -0.15, "PBE0-D3(BJ)": 0.22, "r²SCAN-D4": 0.81, "B2GP-PLYP-D3(BJ)": 0.04, "CCSD(T)": -0.05}, {"member": "e⁻ + IrFCl3 → IrCl3⁻ + F", "note": "The quartet of IrCl3⁻ lies too close to its doublet to be sure of its spin.", "ωB97M-V": -0.51, "PBE0-D3(BJ)": -0.11, "r²SCAN-D4": 0.48, "B2GP-PLYP-D3(BJ)": -0.25, "CCSD(T)": -0.36}], "agreement": {"margin": 0.05, "all methods": {"on_each_member's_sign": {"agree": 2, "disagree": 2}, "on_each_pair's_order": {"agree": 6, "disagree": 0}}, "PBE0-D3(BJ) against ωB97M-V": {"on_each_member's_sign": {"agree": 3, "disagree": 1}, "on_each_pair's_order": {"agree": 6, "disagree": 0}, "mean_difference": 0.33, "mean_absolute_difference_as_percent_of_the_mean_size": 80.0, "mean_absolute_difference_in_changes_between_members_as_percent_of_their_mean_size": 13.9}, "r²SCAN-D4 against ωB97M-V": {"on_each_member's_sign": {"agree": 2, "disagree": 2}, "on_each_pair's_order": {"agree": 6, "disagree": 0}, "mean_difference": 0.898, "mean_absolute_difference_as_percent_of_the_mean_size": 217.6, "mean_absolute_difference_in_changes_between_members_as_percent_of_their_mean_size": 21.1}, "B2GP-PLYP-D3(BJ) against ωB97M-V": {"on_each_member's_sign": {"agree": 3, "disagree": 0, "too_close_to_tell": 1}, "on_each_pair's_order": {"agree": 6, "disagree": 0}, "mean_difference": 0.158, "mean_absolute_difference_as_percent_of_the_mean_size": 38.2, "mean_absolute_difference_in_changes_between_members_as_percent_of_their_mean_size": 16.9}, "CCSD(T) against ωB97M-V": {"on_each_member's_sign": {"agree": 3, "disagree": 0, "too_close_to_tell": 1}, "on_each_pair's_order": {"agree": 6, "disagree": 0}, "mean_difference": 0.075, "mean_absolute_difference_as_percent_of_the_mean_size": 21.8, "mean_absolute_difference_in_changes_between_members_as_percent_of_their_mean_size": 13.0}}}]}